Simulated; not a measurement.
{"formula": "Pd3Sn4", "space_group": "C2/m", "property": "surface energy and work function", "of": {"face": "(0 1 0)", "termination": "Pd3Sn4, with Pd3Sn4 at 2.12 Å beneath it as cut"}, "method": {"name": "r²SCAN on a slab", "program": "dft", "known_error": "In our r²SCAN tests, work functions were 0.2 eV too low on average and up to 0.7 (37 faces of 16 crystals), and five elements' mean surface energies within 21% of measurement; compounds' are untested."}, "notes": ["The surface stress is rough: in our test on one face of a metal, it went from 0.8 to 1.9 N/m with the mesh and the thickness.", "The cut breaks 17.6 Pd–Sn (2.74 to 2.83 Å), 8.8 Sn–Sn (3.25 to 3.44 Å) and 2.9 Pd–Pd (2.84 Å) bonds per nm², for the two new faces together.", "The slab is bare and stoichiometric. A learned potential (PET-OMat) chose its cut and starting positions, from which r²SCAN relaxed it. A reconstruction may have been missed, and no other thickness was tried.", "The values leave out spin–orbit coupling."], "values": {"surface_energy_J_per_m2": 0.97, "work_function_eV": 4.53, "tensile_surface_stress_averaged_over_directions_N_per_m": 1.3, "outer_atoms_move_out_from_slab_middle_A": {"Sn": 0.03, "Pd": {"least": -0.22, "greatest": -0.06}}}, "structure": {"cell": {"a": 12.745, "b": 4.234, "c": 5.51, "beta": 104.17}, "sites": [["Pd", "2a", 0, 0, 0], ["Pd", "4i", 0.2175, 0, 0.3261], ["Sn", "4i", 0.1737, 0, 0.8134], ["Sn", "4i", 0.4302, 0, 0.6778]], "relaxed_in": "r²SCAN", "starting_structure": "a calculated one from the Alexandria database", "slab": {"atoms": 35, "thickness_A": 10.6, "surface_cell": {"a": 5.51, "b": 12.59, "gamma": 79.1}}}, "ground_state": {"method": "r²SCAN", "program": "dft", "energy_above_hull_meV_per_atom": 8, "magnetic_order": "none"}, "run_times": {"this_property": ["The learned potential PET-OMat, first guess at the structure, which DFT may not use (7 atoms): 9 s on 4 vCPUs (AMD EPYC).", "The learned potential PET-OMat, screening and relaxations of candidate slabs, 3 runs (at most 112 atoms): from 32 s (1 face) to 3.6 min (15 faces) on 16 vCPUs, summing to 4.8 min.", "r²SCAN relaxation in a fixed cell, 4 runs (cell with vacuum, 5 steps): from 65 s (35 atoms, 21 k-points) to 3.5 min (42 atoms, 35 k-points) on 16 vCPUs (Intel Xeon), summing to 7.3 min.", "r²SCAN single point, 8 runs: from 28 s (7 atoms, 13×13×13 k-mesh) to 2.9 min (42 atoms, 70 k-points, cell with vacuum) on 16 vCPUs (Intel Xeon), summing to 10 min.", "Together these used 6.0 vCPU-hours.", "These runs were for 4 cuts of its faces together."]}}